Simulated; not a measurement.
{"formula": "Ga2CrPuO8", "space_group": "Cmmm", "property": "relaxed structure and formation energy", "method": {"name": "r²SCAN", "program": "dft", "known_error": "On compounds of Pa to Cm in our tests, with or without rVV10, it missed over 50 measured formation enthalpies by 0.07 to 0.08 eV per atom and 147 volumes by 2.2% on average."}, "notes": ["A learned potential took the relaxation's first steps, and DFT finished it. No distortion of lower symmetry was looked for, except any that an order of spins or orbitals brings, so the crystal may be unstable against one.", "The values with spin–orbit coupling rest on a further run, with no atom moved and the spins started along c. All the others leave it out. With Pa to Cm we haven't tested the coupling's effect on the formation energy against measurement, and it can differ much between functionals and between programs.", "The hull is built from a list of measured and predicted phases of these elements, in the same method. Most of those were relaxed by a learned potential and then loosely by DFT, which in a few left the potential's cell as it was.", "In our tests the cohesive energies of 22 transition metals missed by 0.4 eV per atom on average, and a compound carries its elements' errors in proportion.", "In our tests the cohesive energies of Th to Cm missed by up to 1 eV per atom.", "The density takes Pu's mass number as 244.", "A label such as O1 counts that element's sites, in the structure's order.", "Our list of phases has no other structure of this formula, so none was compared.", "A partly filled 5f shell has several states in r²SCAN, and a calculation can end in one that is up to 0.1 eV per atom above the lowest, with another gap and another ranking of the magnetic orders.", "The moments on plutonium are the spins alone, without the orbital moment, which opposes the spin and is usually as large or larger. The real moments on plutonium, and their order, may be quite different, or they may vanish.", "Plutonium has no stable isotope, so this crystal is radioactive.", "Its two gaps alone don't show whether spin–orbit coupling has inverted the bands.", "r²SCAN can choose the wrong magnetic order, or give one to a crystal that really has none."], "caution": "Some of these results are doubtful; see the notes after them.", "values": {"formation_energy_eV_per_atom": -2.209, "energy_above_hull_meV_per_atom": 126, "cohesive_energy_eV_per_atom": 5.14, "band_gap_eV": 0.06, "gap_is_direct": false, "least_direct_gap_eV": 0.41, "density_g_per_cm3": 7.24, "volume_Å3_per_atom": 10.77, "magnetic_order": "ferromagnetic", "kind_of_order_is_decided_in_this_method": false, "net_moment_μB_per_formula_unit": 4.0, "formation_energy_with_spin_orbit_eV_per_atom": -2.25, "band_gap_with_spin_orbit_eV": 0.09, "dimensions_of_bonding": 3, "is_polar": false, "nearest_neighbours_Å": {"Cr–O": 1.88, "Ga–O": 1.97, "Pu–O": 2.03}, "neighbours": {"Ga": "6 O (2 at 1.97, 2 at 1.99 and 2 at 2.01 Å) [GaO₆ octahedron, angles 72 to 101°]", "Cr": "6 O (2 at 1.88 and 4 at 1.92 Å) [CrO₆ octahedron, angles 84 to 96°]", "Pu": "6 O (2 at 2.03 and 4 at 2.08 Å) [PuO₆ octahedron, angles 76 to 104°]", "O1": "1 Cr at 1.88 Å and 2 Ga at 1.97 Å", "O2": "2 Ga at 2.01 Å and 1 Pu at 2.03 Å", "O3": "1 Cr at 1.92 Å, 1 Ga at 1.99 Å and 1 Pu at 2.08 Å"}, "shortest_distances_of_other_pairs_Å": {"Ga–Ga": 2.89, "Cr–Pu": 3.07, "Ga–Cr": 3.53, "Ga–Pu": 3.6}, "lowest_mixture_of_other_formulas": [{"formula": "Ga2O3", "space_group": "C2/m", "share_of_atoms": 0.417, "formation_energy_eV_per_atom": -2.087, "structure_is_from": "the Materials Project"}, {"formula": "CrPuO6", "space_group": "P-1", "share_of_atoms": 0.25, "formation_energy_eV_per_atom": -2.231, "structure_is_from": "our own calculations"}, {"formula": "Cr5O12", "space_group": "Pbcn", "share_of_atoms": 0.177, "formation_energy_eV_per_atom": -1.969, "structure_is_from": "the Materials Project"}, {"formula": "PuO2", "space_group": "Fm-3m", "share_of_atoms": 0.156, "formation_energy_eV_per_atom": -3.581, "structure_is_from": "the Materials Project"}], "energy_above_that_mixture_meV_per_atom": 126}, "structure": {"cell": {"a": 6.433, "b": 6.551, "c": 6.136}, "sites": [["Ga", "4k", 0, 0, 0.2356], ["Cr", "2b", 0.5, 0, 0], ["Pu", "2c", 0.5, 0, 0.5], ["O", "4g", 0.2072, 0, 0], ["O", "4h", 0.1844, 0, 0.5], ["O", "8n", 0, 0.3042, 0.2335]], "relaxed_in": "r²SCAN", "before_relaxation": {"source": "a calculated one from the Alexandria database", "space_group": "Cmmm", "cell": {"a": 6.581, "b": 6.808, "c": 6.126}, "sites": [["Ga", "4k", 0, 0, 0.2343], ["Cr", "2b", 0.5, 0, 0], ["Pu", "2c", 0.5, 0, 0.5], ["O", "4g", 0.1969, 0, 0], ["O", "4h", 0.1876, 0, 0.5], ["O", "8n", 0, 0.3074, 0.2503]]}}, "notes_on_the_results": {"notes": ["Through its 6 O, Ga shares edges with 2 Ga, and corners with 4 Cr and 4 Pu. Through its 6 O, Cr shares edges with 2 Pu, and corners with 8 Ga. Through its 6 O, Pu shares edges with 2 Cr, and corners with 8 Ga.", "The formation energy is relative to α-Ga, antiferromagnetic bcc Cr, distorted δ-Pu (not its usual form, antiferromagnetic in r²SCAN, unlike the real metal) and O₂ molecules.", "The magnetic order is undecided, since the lowest states are too close to rank with confidence.", "The gap depends on the order: in r²SCAN and on the same k-points, another state, with opposed spins and no net moment, has a gap of 0.39 eV.", "The band gap is indirect, from the zone-boundary point k = (0, 0, 0.5) to the zone-boundary point k = (0.5, 0.5, 0.5). Both edges of the gap belong to the majority spin. The least direct gap within one spin lies at the zone-boundary point k = (0, 0, 0.5). r²SCAN puts the filled 5f levels of plutonium too high and the empty ones too low, so the real gap may be much wider than r²SCAN's, as it was by 1.5 to 2 eV in our tests of three dioxides. Here k is in the reciprocal axes of the conventional cell."]}, "run_times": {"relaxation_and_ground_state": ["The learned potential PET-OMat, first guess at the structure, which DFT may not use (12 atoms): 10 s on 4 vCPUs (AMD EPYC).", "r²SCAN single point, 10 runs (12 atoms): from 18 s (72 k-points, spin-polarised) to 61 s (256 k-points, spin-polarised, light settings) on 4 vCPUs (Intel Xeon), summing to 7.7 min.", "r²SCAN single point, 36 runs (spin-polarised): from 11 s (24 atoms, 96 k-points, light settings) to 1.9 min (48 atoms, 180 k-points) on 16 vCPUs, summing to 30 min.", "r²SCAN relaxation, 2 runs (spin-polarised): 95 s (12 atoms, 300 k-points, 11 steps) and 3.8 min (24 atoms, 80 k-points, 7 steps) on 16 vCPUs.", "r²SCAN single point with band energies, 3 runs (12 atoms, 720 k-points, spin-polarised): from 43 s (bands at 18 k-points) to 51 s (bands at 276 k-points) on 16 vCPUs (Intel Xeon), summing to 2.3 min.", "r²SCAN single point with band energies (12 atoms, 200 k-points, bands at 18 k-points, spin-polarised): 79 s on 4 vCPUs (Intel Xeon).", "r²SCAN+SOC single point with band energies, 2 runs (12 atoms, 200 k-points): 76 s (bands at 18 k-points) and 4.1 min (with a search for the band edges over many further k-points) on 16 vCPUs (Intel Xeon).", "Together these used 12 vCPU-hours."]}}